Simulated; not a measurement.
{"formula": "LiCa2InO4", "space_group": "P2/m", "property": "band gap", "method": {"name": "HSE06, without phonons or spin–orbit coupling, but for the values that name the coupling", "program": "dft", "known_error": "In our tests on crystals other than halides to which it gave 4 to 6 eV, HSE06 missed 14 measured band gaps by 0.4 eV on average, nearly always too narrow, and 28 edges of absorption by as much, either way."}, "notes": ["HSE06's band edges were sought on its k-mesh, at points where the ground state's bands lie at or near their edges, and where its own levels pointed to a narrower gap. So a place that symmetry doesn't fix is usually taken from those bands, and is only rough.", "Coordinates of k are in the reciprocal axes of the conventional cell."], "values": {"band_gap_eV": 4.32, "gap_type": "indirect", "valence_top_at": "near k = (0, 0.12, 0)", "conduction_bottom_at": "Γ", "least_direct_gap_eV": 4.35, "least_direct_gap_at": "Γ", "band_gap_with_spin_orbit_eV": 4.32}, "structure": {"cell": {"a": 5.532, "b": 3.331, "c": 5.595, "beta": 107.77}, "sites": [["Li", "1a", 0, 0, 0], ["Ca", "1e", 0.5, 0.5, 0], ["Ca", "1g", 0.5, 0, 0.5], ["In", "1f", 0, 0.5, 0.5], ["O", "2m", 0.2324, 0, 0.7459], ["O", "2n", 0.2439, 0.5, 0.2644]], "relaxed_in": "r²SCAN", "starting_structure": "a calculated one from the Alexandria database"}, "ground_state": {"method": "r²SCAN", "program": "dft", "energy_above_hull_meV_per_atom": 57, "band_gap_eV": 3.36, "magnetic_order": "none"}, "notes_on_the_results": {"notes": ["At their nearest, the two edges' k-points lie 0.22 Å⁻¹ apart.", "Spin–orbit coupling doesn't change the gap in r²SCAN on this structure, and so is taken not to change HSE06's."]}, "run_times": {"this_property": ["HSE06 single point with band energies (8 atoms, 54 k-points, bands at 7 k-points): 6 s on 16 vCPUs (Intel Xeon).", "r²SCAN+SOC single point with band energies (8 atoms, 96 k-points, with a search for the band edges over many further k-points): 5 s on 16 vCPUs (Intel Xeon).", "Together these used 2.9 vCPU-minutes.", "Of these, the runs added for a study of the band edges with spin–orbit coupling (methods run: r²SCAN+SOC) used 80 vCPU-seconds.", "A calculation may also rest on runs that weren't added for it."]}}